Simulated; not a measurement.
{"title": "Diffusion of H through Mo₂C, as an interstitial", "series": ["H in conducting carbides, between the sites", "Light impurities in Mo₂C, between the sites"], "method": "Plane-wave PAW DFT in VASP 6.6.1, in a neutral periodic cell of the ideal crystal, of fixed size, with no spin–orbit coupling. The supercells have no spin, though PBEsol tested the guest's main structures for a moment. The learned potentials PET-OMat-S 1.0 and PET-MAD-S 1.6 proposed structures and shaped the optimiser's steps, and give none of the values. r²SCAN relaxed them with quicker settings: a coarse 2×2×2 k-mesh, a smearing of 0.2 eV, a cutoff of 400 eV, and softer PAW datasets, some with fewer semicore shells. Those also gave the guest's force constants, by central differences with the host held still. Its final energies are single points at 500 eV, with the recommended or harder datasets, on a 5×5×4 mesh in the coarse mesh's density (Harris's energy), extrapolated from a smearing of 0.1 eV to none. For those each structure was given any symmetry that it had within 0.1 Å, and stretched to those datasets' lattice, which was relaxed at 800 eV. r²SCAN+rVV10, PBEsol and RPBE gave single points at those structures on the coarse mesh, stretched to each one's own lattice (for r²SCAN+rVV10 only to first order, by the pressure), and take r²SCAN's correction for the mesh and its force constants. Each relaxed its own gases and elements.", "search": "Between them the potentials found 14 forms and tried 86 paths. r²SCAN's runs on those that could matter numbered 14 for single points, 1 for relaxations and 3 for searches for saddles. Each new saddle that converged was followed down to its ends. Twenty random cases were searched again, harder and from another seed but with the same potentials. They gave no path that was over 0.02 eV (1%) lower. The guest may push out a host atom that stays near, but the crystal has no other defect. In a real film, grain boundaries are often much faster than the lattice.", "definitions": "A migration barrier is the highest saddle of the lowest path found on which the guest can travel without end in those directions, over its lowest form. Directions are on the conventional cell's three axes. The diffusivity is a lone interstitial's, from harmonic transition-state theory for each hop found, summed over the crystal's network of them. It counts only the guest's own vibrations, and leaves out the host's, tunnelling, recrossing, expansion, melting and changes of phase. The theory fails where a barrier is under a few kT, and an error of 0.1 eV is 0.75 decades at 400 °C. The activation energy and D₀ are those of the tangent to ln D against 1/kT. The permeability is the interstitials' steady flux times a film's thickness, with 1 bar of each named gas on one side and no guest on the other. It assumes a dilute solution, surfaces in equilibrium with the gases, and that no compound of the guest forms, so under a reactive gas it's only a coefficient, to be scaled down to the guest's real activity. A relaxation volume is the defect's swelling of the crystal at a fixed shape: the rise in the cell's pressure times its volume, over the bulk modulus for an even scaling of the perfect crystal. A free crystal's can differ much where the crystal is anisotropic or its atoms shift under pressure, and a small one even in sign. The strain energy is roughly what the even swelling would release, and hasn't been taken off.", "known_errors": "The main method was set against measurements of hydrogen in compounds: 1 of its activation energies was off by 22% (0.10 eV too high). That had too few cases for a verdict. Any other quantity here is unchecked. In tests, a still finer mesh moved barriers by up to 0.04 eV (3%) in eight cases, harder datasets at 600 eV by up to 0.01 eV (1%) in six, and a self-consistent density by as much in five. The fine mesh's own correction can be 0.2 eV (about 10%), so the path that the coarse one chose may not be quite the lowest. The cell's size wasn't tested. Relaxation volumes come from the coarse mesh, and were up to 12% off for five interstitials, and probably about 20% for copper's vacancy, though one doubtful test gave 50%. A hop that seemed to lie well under the highest had only one single point, which can miss its top.", "host": {"name": "Mo₂C", "structure": "anti-α-PbO₂ type", "space_group": "Pbcn (60)", "r²SCAN lattice constants, Å": [4.728, 6.056, 5.215], "r²SCAN bulk modulus, under a uniform stretch with no relaxation, GPa": 315, "supercell": "144 sites, about 12 Å or more from their images", "formation energy, eV per atom": {"r²SCAN": -0.17, "r²SCAN+rVV10": -0.17, "PBEsol": -0.2, "RPBE": -0.18}, "r²SCAN mean Bader charges, e": {"Mo": 0.77, "C": -1.54}}, "traps": "In r²SCAN, the C vacancy binds this guest by 0.65 eV. In r²SCAN, the Mo vacancy binds this guest by 0.37 eV. Such traps lower the effective diffusivity, but not the steady permeation by interstitials.", "values": {"migration barrier along [0 0 1], eV": {"static": {"r²SCAN": 0.55, "r²SCAN+rVV10": 0.57, "PBEsol": 0.64, "RPBE": 0.54}, "with zero-point energies": {"r²SCAN": 0.62, "r²SCAN+rVV10": 0.64, "PBEsol": 0.71, "RPBE": 0.61}}, "migration barrier in all three dimensions, eV": {"static": {"r²SCAN": 1.05, "r²SCAN+rVV10": 1.07, "PBEsol": 1.08, "RPBE": 1.01}, "with zero-point energies": {"r²SCAN": 1.12, "r²SCAN+rVV10": 1.13, "PBEsol": 1.15, "RPBE": 1.07}}, "agreement": "r²SCAN, r²SCAN+rVV10, PBEsol and RPBE put the lowest static barrier from 0.54 to 0.64 eV, a spread of 18% of r²SCAN's value.", "diffusivity in the fastest direction": {"direction, in r²SCAN at 400 °C": "along [0 0 1]", "log₁₀ D, with D in m²/s": {"100 °C": {"r²SCAN": -14.5, "r²SCAN+rVV10": -14.8, "PBEsol": -15.7, "RPBE": -14.4}, "400 °C": {"r²SCAN": -10.8, "r²SCAN+rVV10": -11.0, "PBEsol": -11.5, "RPBE": -10.7}, "800 °C": {"r²SCAN": -9.1, "r²SCAN+rVV10": -9.3, "PBEsol": -9.6, "RPBE": -9.1}}, "activation energy at 400 °C, eV": {"r²SCAN": 0.6, "r²SCAN+rVV10": 0.62, "PBEsol": 0.69, "RPBE": 0.59}, "log₁₀ D₀ at 400 °C, with D₀ in m²/s": {"r²SCAN": -6.3, "r²SCAN+rVV10": -6.3, "PBEsol": -6.3, "RPBE": -6.3}}, "diffusivity in the slowest direction": {"direction, in r²SCAN at 400 °C": "along [1 0 0]", "log₁₀ D, with D in m²/s": {"100 °C": {"r²SCAN": -21.2, "r²SCAN+rVV10": -21.5, "PBEsol": -21.7, "RPBE": -20.7}, "400 °C": {"r²SCAN": -14.5, "r²SCAN+rVV10": -14.6, "PBEsol": -14.7, "RPBE": -14.1}, "800 °C": {"r²SCAN": -11.4, "r²SCAN+rVV10": -11.5, "PBEsol": -11.5, "RPBE": -11.2}}, "activation energy at 400 °C, eV": {"r²SCAN": 1.11, "r²SCAN+rVV10": 1.13, "PBEsol": 1.15, "RPBE": 1.07}, "log₁₀ D₀ at 400 °C, with D₀ in m²/s": {"r²SCAN": -6.1, "r²SCAN+rVV10": -6.1, "PBEsol": -6.1, "RPBE": -6.1}}, "r²SCAN's diffusivity of deuterium over that of H": {"100 °C": 1.45, "400 °C": 0.95, "800 °C": 0.81}, "log₁₀ of the permeability in the fastest direction, in atoms m⁻¹ s⁻¹": {"under H₂": {"100 °C": {"r²SCAN": 8.5, "r²SCAN+rVV10": 8.7, "PBEsol": 10.4, "RPBE": 6.9}, "400 °C": {"r²SCAN": 13.2, "r²SCAN+rVV10": 13.3, "PBEsol": 14.3, "RPBE": 12.3}, "800 °C": {"r²SCAN": 15.4, "r²SCAN+rVV10": 15.4, "PBEsol": 16.0, "RPBE": 14.8}}}}, "the lowest form, in r²SCAN": {"form": "The guest lies 2.07 Å from the nearest site, which is one of Mo.", "guest's nearest atoms' distances, Å": {"Mo": [2.09, 2.09, 2.11, 2.11, 2.11, 2.11], "C": [2.42, 2.42]}, "guest's Bader charge, e": -0.45, "guest's Bader volume, Å³": 3.8, "quanta of the guest's vibrations, meV": [69, 77, 136], "relaxation volume, Å³": 1.7, "strain energy of the fixed cell, eV": 0.0, "atoms around the guest (x y z from it, Å)": "Mo 1.19 -0.02 -1.72; Mo -1.19 -0.02 1.72; Mo 1.20 1.50 0.88; Mo -1.20 1.50 -0.88; Mo 1.18 -1.52 0.88; Mo -1.18 -1.52 -0.88; C 2.42 -0.04 0.00; C -2.42 -0.04 0.00; C 0.00 2.99 0.00; C 0.00 1.51 2.61; C 0.00 1.51 -2.61; C 0.00 -3.06 0.00"}, "the highest saddle for travel along [0 0 1], in r²SCAN": {"on a hop in which": "the guest moves 1.78 Å", "form": "The guest lies 1.57 Å from the nearest site, which is one of Mo.", "guest's nearest atoms' distances, Å": {"Mo": [1.74, 1.77, 1.88], "C": [2.24]}, "guest's Bader charge, e": -0.45, "guest's Bader volume, Å³": 3.7, "quanta of the guest's vibrations across the path, meV": [175, 244], "relaxation volume, Å³": 3.3, "strain energy of the fixed cell, eV": 0.01, "atoms around the guest (x y z from it, Å)": "Mo 0.84 1.12 -1.03; Mo -1.68 -0.55 -0.13; Mo 0.76 -0.50 1.64; C -0.42 -2.07 0.75; C 1.98 1.00 0.75; Mo 0.78 -2.04 -0.97; C 1.94 -0.49 -1.87; Mo -1.62 2.54 -0.15; C -2.79 1.00 0.75; Mo -1.60 1.00 2.47; Mo 0.79 2.54 1.63; Mo 3.15 -0.49 -0.15; C -0.44 2.56 -1.88; Mo -1.57 0.98 -2.75; C -2.81 -0.49 -1.88"}, "the highest saddle for travel in all three dimensions, in r²SCAN": {"on a hop in which": "the guest moves 2.67 Å", "form": "The guest lies 1.71 Å from the nearest site, which is one of Mo.", "guest's nearest atoms' distances, Å": {"Mo": [1.75, 1.77, 1.9, 2.14], "C": [2.05, 2.08, 2.23]}, "guest's Bader charge, e": -0.4, "guest's Bader volume, Å³": 3.2, "quanta of the guest's vibrations across the path, meV": [178, 231], "relaxation volume, Å³": 2.9, "strain energy of the fixed cell, eV": 0.0, "atoms around the guest (x y z from it, Å)": "Mo -0.32 0.11 1.72; Mo -0.26 -1.47 -0.96; Mo -0.26 1.63 -0.94; C 0.94 1.64 0.81; C 0.94 0.11 -1.86; Mo 2.13 0.14 -0.11; C -1.48 -1.46 0.80; Mo -2.64 0.09 -0.09; Mo -0.26 -2.91 1.68"}, "path": {"about": "These hops can be repeated without end, with any steps between forms that differ by under 0.35 Å, which are taken to have no barrier and aren't listed. Energies here are r²SCAN's with the quicker settings, which can be 0.1 eV or more off, over form A, which is the lowest. A form with no energy wasn't fully relaxed in DFT, and its shape may be a learned potential's.", "forms": {"A": {"energy, eV": 0.0, "form": "The guest lies 2.07 Å from the nearest site, which is one of Mo.", "guest's nearest atoms' distances, Å": {"Mo": [2.09, 2.09, 2.11, 2.11, 2.11, 2.11], "C": [2.42, 2.42]}}, "B": {"energy, eV": null, "form": "The guest lies 1.62 Å from the nearest site, which is one of Mo.", "guest's nearest atoms' distances, Å": {"Mo": [1.77, 1.82, 1.97, 2.02], "C": [2.1]}}}, "hops": [{"from": "A", "to": "B", "in which": "the guest moves 1.69 Å", "top, eV": 0.5}, {"from": "B", "to": "A", "in which": "the guest moves 1.78 Å", "top, eV": 0.55}]}, "run_times": ["a perfect crystal, relaxed in r²SCAN in VASP, 4 runs (1 to 12 atoms): 68 to 1,461 s each on 32 vCPUs (AMD EPYC, Intel Xeon).", "a perfect crystal, relaxed in PBEsol in VASP, 3 runs (1 to 12 atoms): 40 to 819 s each on 32 vCPUs (AMD EPYC).", "a perfect crystal, relaxed in RPBE in VASP, 3 runs (1 to 12 atoms): 35 to 902 s each on 32 vCPUs (AMD EPYC, Intel Xeon).", "a perfect crystal, relaxed in r²SCAN+rVV10 in VASP, 3 runs (1 to 12 atoms): 50 to 835 s each on 32 vCPUs (AMD EPYC, Intel Xeon).", "a reference gas, relaxed in r²SCAN in VASP, with its vibrations (2 atoms): 197 s on 16 vCPUs (AMD EPYC).", "a reference gas, relaxed in PBEsol in VASP, with its vibrations (2 atoms): 195 s on 16 vCPUs (AMD EPYC).", "a reference gas, relaxed in RPBE in VASP, with its vibrations (2 atoms): 90 s on 16 vCPUs (AMD EPYC).", "a reference gas, relaxed in r²SCAN+rVV10 in VASP, with its vibrations (2 atoms): 550 s on 16 vCPUs (AMD EPYC).", "single points in r²SCAN and r²SCAN+rVV10 in VASP, with Bader charges by critic2, and r²SCAN's levels on the fine mesh, 5 runs (144 to 145 atoms): 6,615 to 19,412 s each on 32 vCPUs (AMD EPYC, Intel Xeon).", "a PBEsol single point in VASP, on the coarse mesh, 5 runs (144 to 145 atoms): 1,080 to 2,955 s each on 16 vCPUs (AMD EPYC, Intel Xeon).", "a RPBE single point in VASP, on the coarse mesh, 5 runs (144 to 145 atoms): 1,565 to 3,333 s each on 16 vCPUs (AMD EPYC).", "a search for forms and paths with the learned potential PET-OMat-S 1.0, which only proposes structures (145 atoms): 850 s on 8 vCPUs (AMD EPYC).", "a search for forms and paths with the learned potential PET-MAD-S 1.6, which only proposes structures (145 atoms): 1,396 s on 8 vCPUs (Intel Xeon).", "the choice of the next runs, with any further paths from the learned potential PET-OMat-S 1.0, 4 runs: 2 to 4 s each on 4 vCPUs (AMD EPYC).", "a r²SCAN single point in VASP, to screen a proposed structure, 14 runs (145 atoms): 1,049 to 2,117 s each on 16 vCPUs (AMD EPYC, Intel Xeon).", "a r²SCAN relaxation in VASP, with the guest's force constants (145 atoms): 2,456 s on 32 vCPUs (AMD EPYC).", "a r²SCAN search for a saddle in VASP, with the guest's force constants and a descent to its ends, 3 runs (145 atoms): 7,602 to 16,899 s each on 32 vCPUs (AMD EPYC, Intel Xeon).", "PBEsol single points in VASP, with and without spin, 2 runs (145 atoms): 2,656 to 5,125 s each on 16 vCPUs (AMD EPYC)."]}